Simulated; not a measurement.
{"film": "amorphous SiOCN with 11% H", "guest": "Cu", "charge": "+1", "method": "Plane-wave PAW DFT in our DFT code, at Γ, in fixed periodic cells with one added atom of the guest. Many starts were proposed by a learned potential, and r²SCAN found every structure here, with a cutoff of 330 eV, coarse grids and a held total spin. Energies are single points at those structures, with a free spin and the program's search for lower electronic states, in r²SCAN, r²SCAN+rVV10 and PBEsol at 570 eV, and in HSE06 and DD-PBE0 at 510 eV. (The cutoffs are smooth, and the program's warnings quote their upper ends, 10% higher.) Another method may prefer another site, spin or path than r²SCAN's. DD-PBE0 is PBE0 with 1/ε∞ of exact exchange, here 0.36. A full shell with a wide gap was tested for a magnetic state only in r²SCAN. There is no spin–orbit coupling, and no thermal or zero-point term. A cell's highest filled and lowest empty Kohn–Sham levels are given where they lie at the guest, shifted for its images, which can put them outside the gap.", "cells": "The film is modelled by 5 periodic cells, with no surface, which were chosen from 12 for a low energy and a wide gap. Each was built from chosen groups, with no dangling bond, by Wooten, Winer and Weaire's bond switching on our own rough springs, at a chosen 2.25 g/cm³, so its chemistry is assumed, and a deposited film has more defects. The learned potential PET-MAD-S 1.6 then relaxed each, with or without a brief anneal, and kept whichever of 40 or more local disturbances lowered it, and r²SCAN+rVV10 relaxed it to zero stress. This record uses 3 of them.", "check_against_measurements": "This film and charge haven't been checked. In the method's main check, which it missed, singly charged ions' barriers in SiO₂ and As₂Se₃ were about a quarter too low. Six looser comparisons were from 56% too low to 31% too high, and four disputed or doubtful measurements were missed by factors of 2 to 9.", "known_errors": "Cells' barriers scatter by a median 21% of their mean. A missed chain leaves a barrier too high, and a missed site too low. Searched twice as hard from another seed, 11 barriers under 2.8 eV moved by a mean of 7% (37% at worst). Higher ones are usually too high: 11 moved by a mean of 12% (39% at worst), mostly downwards. The RPA, at r²SCAN's structures, differed from 113 full shells' barriers by a mean of 4%, and VASP's r²SCAN from 14 barriers by 1%. In cells four times as large, 9 barriers at charge +1 moved by a mean of 1.4%, and 3 other saddles weren't found again. Real films have rarer and deeper traps, and other defects, than a few small cells do.", "film_alone": {"atoms_in_a_cell": {"Si": 40, "O": 40, "N": 18, "C": 10, "H": 14}, "density_g_per_cm3": 2.35, "r²SCAN_permittivity_at_Γ_as_a_median_of_three_cells": {"static": 4.79, "optical": 2.75}, "gap_at_Γ_eV": {"r²SCAN": 4.75, "r²SCAN+rVV10": 4.66, "PBEsol": 4.15, "HSE06": 5.63, "DD-PBE0": 7.36}}, "definitions": "A cell's barrier is the highest top on the lowest chain of hops found that takes the guest from its lowest site to a site at least 10 Å away, and counts from the lowest site. The search, in r²SCAN, pulled the guest from the low sites in many directions, ran elastic bands between some of them, converged the saddles that mattered, and relaxed to both sides of each. The other methods were run only at the first site and r²SCAN's one or two highest tops, so they can miss their own highest. It's that atom's own barrier, with no field and no other defect. The charge is the whole cell's, and the barrier has no correction for its images. The film's strain energy is that of its atoms as they stand, with the guest taken away, over the untouched film. Its lasting change compares the last site with the first, each emptied and relaxed. Two of the film's atoms count as bonded up to 0.33 Å over their covalent radii's sum, unless both are Si, Ge, B or P and they share two or more N, O or C neighbours. A bond is listed as broken or made only if their distance also changes by over 0.5 Å, and a metal's contacts with metals, Si or Ge aren't listed.", "this_charge's_mean_energy_over_the_stablest_at_mid-gap_eV": {"r²SCAN": 0.08, "HSE06": 0.0}, "mean_barrier_eV": {"r²SCAN": 1.25, "r²SCAN+rVV10": 1.28, "PBEsol": 1.38, "HSE06": 1.14, "DD-PBE0": 1.09}, "methods_spread_percent_of_r²SCAN's": 23, "methods_agree_on_the_cells'_order": true, "rates": {"about": "log₁₀ of the rate a second of such a move, from each method's mean barrier, with an assumed prefactor of 10¹³ a second, no field, and the film and the charge unchanged. An error of 0.2 eV is 1.5 powers of ten at 400 °C.", "100 °C": {"r²SCAN": -3.9, "r²SCAN+rVV10": -4.3, "PBEsol": -5.6, "HSE06": -2.4, "DD-PBE0": -1.7, "r²SCAN's_slowest_and_fastest_cells": [-8.8, -0.3]}, "400 °C": {"r²SCAN": 3.6, "r²SCAN+rVV10": 3.4, "PBEsol": 2.7, "HSE06": 4.5, "DD-PBE0": 4.8, "r²SCAN's_slowest_and_fastest_cells": [0.9, 5.7]}}, "by_cell": {"cell 1": {"search": "346 pulls and 12 bands met 63 sites and 30 converged saddles, in 9,024 force calls, of which the last 3,685 gained little or nothing.", "barrier_eV": {"r²SCAN": 0.98, "r²SCAN+rVV10": 0.98, "PBEsol": 1.09, "HSE06": 0.97, "DD-PBE0": 0.93, "RPA on r²SCAN's orbitals, at Γ only, with a screening cutoff of 400 eV": 0.96}, "r²SCAN": {"lowest_site": {"film's_bonds_changed": "none", "neighbours_Å": "N 1.87, N 1.88", "guest's_Bader_charge_e": 0.6, "cell's_moment_μB": 0, "film's_strain_energy_eV": 1.06, "atoms_within_3.6_Å_of_the_guest_xyz": "N -1.38 0.13 1.25; N 1.30 0.60 -1.22; H 1.22 1.58 -0.90; H -2.01 -0.68 1.13; Si -2.25 1.50 0.47; O -1.52 2.21 -0.82; Si 2.85 0.16 -0.38; Si 0.72 0.64 -2.90; O 2.74 1.22 0.85; Si -0.83 0.15 3.01; O -0.81 0.15 -3.14; C 1.06 0.22 3.24; O 0.86 2.63 2.02; Si 2.08 1.54 2.31; N 3.21 -1.35 0.37; O 1.17 -3.40 -0.09"}, "highest_top": {"distance_from_the_lowest_site_Å": 7.9, "film's_bonds_changed_since_then": "none", "neighbours_Å": "H 1.79, H 1.86, O 1.90", "guest's_Bader_charge_e": 0.7, "cell's_moment_μB": 0, "lowest_empty_level": {"over_the_film's_valence_edge_eV": 3.19, "share_on_the_guest": 0.37}, "film's_strain_energy_eV": 0.54, "atoms_within_3.6_Å_of_the_guest_xyz": "H 0.77 -1.47 0.67; H 1.55 0.21 1.00; O -1.87 0.22 0.28; C 1.72 -0.86 0.71; O -0.49 -0.66 -2.60; O -1.56 -2.33 0.86; Si -2.64 -1.24 0.40; Si 2.64 -0.94 -0.97; H -0.07 2.36 1.81; Si -2.84 1.50 -0.18; O -1.84 2.69 0.21; O 1.91 -1.31 -2.35; Si -1.76 -1.69 -2.40; O 3.24 0.58 -1.14; Si 1.97 -1.66 2.49"}, "hops": [{"top_eV": 0.91, "neighbours_at_the_top_Å": "O 1.93, O 2.00, H 2.08, N 2.62", "next_site_eV": 0.39, "neighbours_there_Å": "O 1.92, O 1.98", "guest_moves_Å": 2.8, "film's_largest_move_Å": 1.5}, {"top_eV": 0.86, "neighbours_at_the_top_Å": "N 2.16, O 2.23, O 2.51, N 2.63", "next_site_eV": 0.56, "neighbours_there_Å": "C 2.00, H 2.02, N 2.03, Si 2.40, O 2.54", "guest_moves_Å": 3.3, "film's_largest_move_Å": 0.8}, {"top_eV": 0.98, "neighbours_at_the_top_Å": "H 1.79, H 1.86, O 1.90", "next_site_eV": 0.23, "neighbours_there_Å": "H 1.95, N 1.96, O 1.99", "guest_moves_Å": 4.4, "film's_largest_move_Å": 1.2, "lesser_sites_passed": 4}, {"top_eV": 0.57, "neighbours_at_the_top_Å": "H 1.96, N 2.03, O 2.32, Si 2.58", "next_site_eV": 0.45, "neighbours_there_Å": "H 1.81, N 2.00, O 2.31, Si 2.40", "guest_moves_Å": 2.0, "film's_largest_move_Å": 0.9}], "film's_bonds_changed_at_the_end": "none", "lasting_change_in_the_film_eV": 0.0}}, "cell 2": {"search": "290 pulls and 27 bands met 59 sites and 21 converged saddles, in 8,555 force calls, of which the last 3,975 gained little or nothing.", "barrier_eV": {"r²SCAN": 1.16, "r²SCAN+rVV10": 1.19, "PBEsol": 1.28, "HSE06": 1.13, "DD-PBE0": 1.09}, "r²SCAN": {"lowest_site": {"film's_bonds_changed": "none", "neighbours_Å": "N 2.00, O 2.01, N 2.04", "guest's_Bader_charge_e": 0.66, "cell's_moment_μB": 0, "highest_filled_level": {"over_the_film's_valence_edge_eV": 0.3, "share_on_the_guest": 0.79}, "film's_strain_energy_eV": 0.51, "atoms_within_3.6_Å_of_the_guest_xyz": "N -0.07 -1.76 -0.95; O 1.30 1.24 -0.89; N 0.07 0.02 2.04; H -0.20 -1.65 -1.95; O -1.96 -1.33 1.03; Si 1.68 -0.74 2.09; Si -1.44 -2.43 -0.08; Si 2.13 1.84 0.38; Si 1.43 -2.48 -0.40; N 1.29 -2.26 1.32; Si 0.84 1.48 -2.43; Si -1.30 -1.00 2.49; Si -0.01 1.70 2.45; N 1.00 2.67 1.40; O 0.84 0.00 -3.09; O -0.63 2.12 -2.32; C 2.91 0.44 1.28; O 2.79 -1.68 -0.72"}, "highest_top": {"distance_from_the_lowest_site_Å": 2.1, "film's_bonds_changed_since_then": "none", "neighbours_Å": "O 1.97, N 2.00, O 2.05, O 2.06, Si 2.33", "guest's_Bader_charge_e": 0.7, "cell's_moment_μB": 0, "highest_filled_level": {"over_the_film's_valence_edge_eV": 0.51, "share_on_the_guest": 0.78}, "film's_strain_energy_eV": 1.05, "atoms_within_3.6_Å_of_the_guest_xyz": "O -0.63 0.91 -1.63; N -1.34 -1.43 0.40; O 1.49 -1.13 0.85; O -0.11 1.97 0.61; Si 0.12 -1.98 1.22; H -1.50 -1.85 -0.52; Si -0.58 2.38 -0.89; Si 2.51 -0.21 1.80; Si 0.74 2.49 1.90; N -0.11 -1.58 2.85; Si -0.69 0.45 -3.22; C 1.55 1.08 2.77; O 0.35 -3.45 0.68; O 3.46 0.42 0.64; Si -2.73 -1.79 1.40"}, "hops": [{"top_eV": 1.16, "neighbours_at_the_top_Å": "O 1.97, N 2.00, O 2.05, O 2.06, Si 2.33", "next_site_eV": 0.65, "neighbours_there_Å": "O 1.90, O 1.90", "guest_moves_Å": 3.5, "film's_largest_move_Å": 0.1}, {"top_eV": 1.0, "neighbours_at_the_top_Å": "O 1.95", "next_site_eV": 0.08, "neighbours_there_Å": "O 2.02, N 2.03", "guest_moves_Å": 2.2, "film's_largest_move_Å": 0.5}, {"top_eV": 0.98, "neighbours_at_the_top_Å": "N 1.97", "next_site_eV": 0.22, "neighbours_there_Å": "N 2.02, N 2.14, O 2.44", "guest_moves_Å": 4.5, "film's_largest_move_Å": 0.7, "lesser_sites_passed": 1}, {"top_eV": 0.72, "neighbours_at_the_top_Å": "N 2.02", "next_site_eV": 0.22, "neighbours_there_Å": "N 1.95, N 1.95, O 2.50", "guest_moves_Å": 1.9, "film's_largest_move_Å": 1.7}, {"top_eV": 0.73, "neighbours_at_the_top_Å": "N 2.06, N 2.55, N 2.60", "next_site_eV": 0.52, "neighbours_there_Å": "H 2.05, N 2.12, N 2.12", "guest_moves_Å": 1.8, "film's_largest_move_Å": 1.0}, {"top_eV": 0.91, "neighbours_at_the_top_Å": "H 1.69, N 1.94", "next_site_eV": 0.84, "neighbours_there_Å": "H 1.63, N 1.89", "guest_moves_Å": 1.5, "film's_largest_move_Å": 0.8}], "film's_bonds_changed_at_the_end": "none", "lasting_change_in_the_film_eV": 0.0}}, "cell 3": {"search": "179 pulls and 9 bands met 57 sites and 30 converged saddles, in 7,142 force calls, of which the last 3,934 gained little or nothing.", "barrier_eV": {"r²SCAN": 1.62, "r²SCAN+rVV10": 1.66, "PBEsol": 1.78, "HSE06": 1.33, "DD-PBE0": 1.27}, "r²SCAN": {"lowest_site": {"film's_bonds_changed": "none", "neighbours_Å": "N 1.96, N 1.97, O 2.09", "guest's_Bader_charge_e": 0.63, "cell's_moment_μB": 0, "highest_filled_level": {"over_the_film's_valence_edge_eV": -0.25, "share_on_the_guest": 0.64}, "film's_strain_energy_eV": 0.52, "atoms_within_3.6_Å_of_the_guest_xyz": "N 0.40 0.21 -1.90; N -0.66 0.92 1.61; O 0.53 -2.01 0.14; H 1.22 0.82 -1.88; Si -1.07 1.35 -1.77; H -2.05 -1.88 -1.00; Si -2.18 1.70 1.10; Si -0.87 -0.32 2.86; Si 0.48 2.30 1.89; Si 2.16 -2.04 0.62; C -1.65 2.55 -0.43; O 1.87 1.57 1.92; N 2.96 -0.55 0.88; N -2.45 0.33 -1.99; O 0.08 -1.62 2.76; H 3.27 -0.10 0.03; Si 0.57 -1.01 -3.21; Si -0.38 -3.39 -0.22; O 1.20 2.94 -1.43; N -3.46 0.59 0.72"}, "highest_top": {"distance_from_the_lowest_site_Å": 5.5, "film's_bonds_changed_since_then": "none", "neighbours_Å": "O 2.05, O 2.06, N 2.58", "guest's_Bader_charge_e": 0.75, "cell's_moment_μB": 0, "highest_filled_level": {"over_the_film's_valence_edge_eV": -0.16, "share_on_the_guest": 0.86}, "lowest_empty_level": {"over_the_film's_valence_edge_eV": 2.55, "share_on_the_guest": 0.54}, "film's_strain_energy_eV": 0.4, "atoms_within_3.6_Å_of_the_guest_xyz": "O 1.84 -0.21 0.88; O 0.43 1.42 -1.43; N 0.84 -2.34 -0.67; Si 2.25 -1.34 -0.32; Si 1.22 0.38 -2.44; O 0.09 -0.74 -2.67; H -2.35 1.56 -1.08; C 2.75 -0.50 -1.86; Si -0.55 2.60 -2.10; Si 2.76 0.86 1.81; Si 0.48 -2.32 -2.47; O -2.78 -1.59 1.33; O 0.15 -0.69 3.40; N -2.15 2.05 -1.94"}, "hops": [{"top_eV": 1.03, "neighbours_at_the_top_Å": "N 2.10, O 2.15, C 2.42, N 2.46", "next_site_eV": 0.86, "neighbours_there_Å": "C 1.95, N 2.01", "guest_moves_Å": 2.6, "film's_largest_move_Å": 2.0, "lesser_sites_passed": 1}, {"top_eV": 1.35, "neighbours_at_the_top_Å": "C 1.99, O 2.15, Si 2.44, O 2.51, O 2.57", "next_site_eV": 1.16, "neighbours_there_Å": "O 1.92, O 1.93, O 2.47", "guest_moves_Å": 4.2, "film's_largest_move_Å": 2.0, "lesser_sites_passed": 2}, {"top_eV": 1.58, "neighbours_at_the_top_Å": "H 1.91, O 2.01, O 2.04", "next_site_eV": 0.53, "neighbours_there_Å": "C 1.97, N 2.17, Si 2.35", "guest_moves_Å": 3.7, "film's_largest_move_Å": 1.2}, {"top_eV": 1.24, "top_is": "the highest point of a pull or a band, as no saddle converged", "neighbours_at_the_top_Å": "C 2.16, O 2.17, O 2.24, N 2.44", "next_site_eV": 0.22, "neighbours_there_Å": "C 1.89, O 1.99, Si 2.27", "guest_moves_Å": 3.0, "film's_largest_move_Å": 2.1, "lesser_sites_passed": 1}, {"top_eV": 1.62, "neighbours_at_the_top_Å": "O 2.05, O 2.06, N 2.58", "next_site_eV": 0.6, "neighbours_there_Å": "N 2.02, O 2.17, O 2.23, O 2.27", "guest_moves_Å": 6.7, "film's_largest_move_Å": 1.3, "lesser_sites_passed": 4}, {"top_eV": 1.51, "neighbours_at_the_top_Å": "H 1.74, O 2.10, O 2.40", "next_site_eV": 0.79, "neighbours_there_Å": "N 1.90, O 1.93", "guest_moves_Å": 5.6, "film's_largest_move_Å": 0.7}], "film's_bonds_changed_at_the_end": "none", "lasting_change_in_the_film_eV": 0.0}}}, "run_times": ["further relaxations at one charge, in r²SCAN at the searches' cutoff, in our DFT code, 3 runs (123 atoms): 77 to 104 s each on one H200.", "a stretch of the search for hops, in r²SCAN at the searches' cutoff, in our DFT code, 3 runs (123 atoms): 869 to 1,173 s each on one H200.", "single points in r²SCAN, with the search for lower states, in our DFT code, 9 runs (122 to 123 atoms): 116 to 516 s each on 8 vCPUs (AMD EPYC).", "single points in r²SCAN, then r²SCAN+rVV10, then PBEsol, with the search for lower states, in our DFT code, 9 runs (123 atoms): 97 to 149 s each on 8 vCPUs (AMD EPYC).", "single points in HSE06, then DD-PBE0, with the search for lower states, in our DFT code, 9 runs (123 atoms): 17 to 30 s each on one H200.", "relaxations of the film with the guest taken out, in r²SCAN at the searches' cutoff, in our DFT code, 3 runs (122 atoms): 129 to 217 s each on 4 vCPUs (AMD EPYC, Intel Xeon).", "single point with r²SCAN, then the RPA, in our DFT code, 3 runs (123 atoms): 46 to 48 s each on one H200.", "bands that could complete a lower chain, in r²SCAN at the searches' cutoff, in our DFT code, 2 runs (123 atoms): 42 to 54 s each on one H100."]}